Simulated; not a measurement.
{"formula": "Ca3Ga2Cl8", "space_group": "C2/m", "property": "spin–orbit splittings at the band edges", "method": {"name": "r²SCAN with spin–orbit coupling", "program": "dft", "known_error": "In our tests on 11 semiconductors with no atom heavier than tellurium, r²SCAN's split-off energies were typically 5% under the measured ones (in Carrier and Wei, arXiv:cond-mat/0403409), while its gaps are usually too narrow, and its spin splittings have had only one test against measurement (Sakano et al., arXiv:1205.3005)."}, "notes": ["The bands, and so the gap, were made self-consistent with spin–orbit coupling, with no atom moved.", "The crystal has an inversion, which with time reversal keeps every level twofold, so no band's spins are split.", "Coordinates of k are in the reciprocal axes of the conventional cell.", "The remaining notes are on the crystal's structure and ground state.", "The gap of a halide in r²SCAN+rVV10 is typically 25 to 35% too narrow, by our tests."], "values": {"r²SCAN_gap_without_the_coupling_eV": 4.44, "r²SCAN_gap_with_the_coupling_eV": 4.43, "valence_top_at": "near k = (0.31, 0.03, 0.29)", "conduction_bottom_at": "zone-boundary point k = (1, 0, 0)", "valence_spin_splitting_meV": 0, "valence_spin_splitting_coefficient_α_eV_Å": 0, "conduction_spin_splitting_meV": 0, "conduction_spin_splitting_coefficient_α_eV_Å": 0}, "structure": {"cell": {"a": 14.646, "b": 8.025, "c": 6.927, "beta": 108.92}, "sites": [["Ca", "2a", 0, 0, 0], ["Ca", "4h", 0, 0.2579, 0.5], ["Ga", "4i", 0.2828, 0, 0.8502], ["Cl", "4i", 0.1043, 0, 0.4065], ["Cl", "4i", 0.3862, 0, 0.5669], ["Cl", "8j", 0.1089, 0.2386, 0.9016]], "relaxed_in": "r²SCAN+rVV10", "starting_structure": "a calculated one from the Alexandria database"}, "ground_state": {"method": "r²SCAN+rVV10", "program": "dft", "energy_above_hull_meV_per_atom": 101, "magnetic_order": "none"}, "notes_on_the_results": {"notes": ["Without the coupling, neither edge is a threefold level that lies clear of the other bands, so no split-off energy is given."]}, "run_times": {"this_property": ["r²SCAN single point (13 atoms, 30 k-points): 13 s on 4 vCPUs (Intel Xeon).", "r²SCAN single point (13 atoms, 120 k-points): 10 s on 16 vCPUs (Intel Xeon).", "r²SCAN single point with band energies, 2 runs (13 atoms, 30 k-points): 8 s (bands at 48 k-points) and 15 s (bands at 77 k-points) on 16 vCPUs (Intel Xeon).", "r²SCAN single point with band energies (13 atoms, 30 k-points, bands at 15 k-points): 17 s on 4 vCPUs (Intel Xeon).", "r²SCAN+SOC single point with band energies (13 atoms, 30 k-points, with a search for the band edges over many further k-points): 36 s on 16 vCPUs (Intel Xeon).", "Together these used 20 vCPU-minutes."]}}